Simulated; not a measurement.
{"formula": "Y2S3", "space_group": "Ia-3", "property": "electric field gradients and quadrupole couplings", "method": {"name": "r²SCAN+rVV10", "program": "dft", "known_error": "In our tests on 74 crystals, 83 quadrupole couplings of various elements lay typically 10% from the measured ones, and within 25% four times in five, though small ones can be far off."}, "notes": ["The gradients are for atoms at rest. Vzz is the tensor's principal value of largest size. A coupling is the size of eQVzz/h, for the isotope's tabulated quadrupole moment Q (Stone, IAEA, INDC(NDS)-0833, 2021). A site's number counts its element's sites in the structure's order.", "The remaining notes are on the crystal's structure and ground state.", "The gap in r²SCAN+rVV10 is typically 20 to 30% too narrow, by our tests."], "caution": "Some of these results are doubtful; see the notes after them.", "values": {"sites": {"Y1": {"Vzz_1e21_V_per_m2": 3.75, "asymmetry": 0.0}, "Y2": {"Vzz_1e21_V_per_m2": -4.43, "asymmetry": 0.19}, "S": {"Vzz_1e21_V_per_m2": -1.26, "asymmetry": 0.87, "Vzz_axis": "at 71° to its shortest bond (to Y)", "isotope": "33S", "quadrupole_coupling_size_MHz": 2.11, "highest_NQR_line_MHz": 1.18}}}, "structure": {"cell": {"a": 12.659}, "sites": [["Y", "8a", 0, 0, 0], ["Y", "24d", 0.2975, 0, 0.25], ["S", "48e", 0.0895, 0.1435, 0.6332]], "relaxed_in": "r²SCAN+rVV10", "starting_structure": "a guess, made by putting other elements into another crystal's structure, and relaxing or resizing it with learned potentials"}, "ground_state": {"method": "r²SCAN+rVV10", "program": "dft", "energy_above_hull_meV_per_atom": 13, "magnetic_order": "none"}, "notes_on_the_results": {"notes": ["By Löwdin's projections, S's p orbital along the axis of Vzz holds 1.63 electrons, and the two across it 1.61 each on average. These counts move charge from anions to cations, so they compare only between sites with like neighbours, and to about 0.03 electron. In our tests an imbalance of under 0.2 electron followed the gradient poorly.", "Where the asymmetry is near 1, Vzz's sign and axis say little.", "The remaining notes are on the crystal's structure and ground state.", "The crystal lies 13 meV per atom above another structure of this formula, one from the Materials Project in space group Pnma."]}, "run_times": {"this_property": ["r²SCAN+rVV10 single point with electric field gradients (40 atoms, 4×4×4 k-mesh): 16 s on 16 vCPUs (Intel Xeon).", "r²SCAN+rVV10 single point (40 atoms, 4×4×4 k-mesh): 38 s on 16 vCPUs (Intel Xeon).", "Together these used 14 vCPU-minutes."]}}